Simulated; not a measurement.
{"formula": "Y2ScPt7P3", "space_group": "I-4m2", "property": "orbital make-up of the electronic states", "method": {"name": "r²SCAN, with Löwdin's projections of the states", "program": "our DFT code", "known_error": "In our tests on 61 crystals, our DFT code and VASP agreed within 0.05 eV on a centre and 1 point on a share nine times in ten, but another choice of orbitals often changes a share by 10 to 60% of itself, and typically moves a centre by 0.1 eV, or by 0.3 for an early metal's d and 0.7 for a metal's p."}, "notes": ["Our DFT code projects the states on free atoms' orbitals, made orthogonal by Löwdin's method, and our own script averages over energy, so counts and shares are approximate.", "A shell's centre is the mean energy of the middle 80% of its filled states, over all its element's atoms, and its marks are the means around their 10% and 90% points. Its count includes its share of the bonds, so a formally empty shell has one too.", "Energies are from the Fermi level, and states are counted down to −12 eV, or −17 for Y 4d, Sc 3d and P 3p. A shell may have gaps between its marks, so its centre is a mean and needn't be a level. Weight in a distant band can pull a mark far out, and the centre too.", "Densities of states are of both spins, and are converged to about 5%, except beside narrow peaks and in dips. Those at the Fermi level are averaged over about 0.1 eV, so beside a steep edge they take in its tail.", "The rest of the states lies in shells that aren't named, such as most elements' outer s, or in no orbital, as between the atoms. Most metals' empty p shells aren't projected on, so their neighbours' counts and shares take in part of that weight.", "The d shells of Y and Sc are wide enough to take in part of the neighbours' states, so their weight in the filled states and at the Fermi level can be too high.", "These states are calculated without spin–orbit coupling, which would split Pt 5d."], "values": {"filled_shells": {"Y 4d": {"electrons_per_atom": 2.1, "centre_eV": -3.68, "lower_mark_eV": -9.3, "upper_mark_eV": -0.7}, "Sc 3d": {"electrons_per_atom": 1.8, "centre_eV": -3.58, "lower_mark_eV": -6.2, "upper_mark_eV": -1.2}, "Pt 5d": {"electrons_per_atom": 8.9, "centre_eV": -4.19, "lower_mark_eV": -6.5, "upper_mark_eV": -2.0}, "P 3p": {"electrons_per_atom": 3.7, "centre_eV": -5.52, "lower_mark_eV": -7.9, "upper_mark_eV": -1.3}}, "states_at_the_fermi_level_per_eV_per_atom": 0.35, "mean_states_per_eV_per_atom_in_ranges_from_the_fermi_level": {"−1.5 to 0 eV": 0.34, "−0.3 to 0 eV": 0.36, "0 to 0.3 eV": 0.32, "0 to 1.5 eV": 0.41}, "shares_at_the_fermi_level_percent": {"Pt 5d": 48, "Y 4d": 18, "P 3p": 16, "Sc 3d": 4, "the rest": 14}, "states_at_the_fermi_level_per_eV_per_atom_of_its_element": {"Y 4d": 0.42, "Sc 3d": 0.17, "Pt 5d": 0.31, "P 3p": 0.25}}, "structure": {"cell": {"a": 4.063, "c": 26.842}, "sites": [["Y", "4e", 0, 0, 0.167], ["Sc", "2a", 0, 0, 0], ["Pt", "2b", 0, 0, 0.5], ["Pt", "4e", 0, 0, 0.291], ["Pt", "4f", 0, 0.5, 0.0747], ["Pt", "4f", 0, 0.5, 0.5753], ["P", "2c", 0, 0.5, 0.25], ["P", "4e", 0, 0, 0.3775]], "relaxed_in": "r²SCAN", "starting_structure": "a calculated one, made by putting other elements into a structure from the Materials Project or the Crystallography Open Database and relaxing it with the learned potential PET-OMat"}, "ground_state": {"method": "r²SCAN", "program": "our DFT code", "energy_above_hull_meV_per_atom": 0, "magnetic_order": "none"}, "notes_on_the_results": {"notes": ["Within 1.5 eV of the Fermi level the density of states, per eV and atom and averaged over about 0.1 eV, is highest (0.68) at the lower end of that range. Within 1.5 eV of the Fermi level it is lowest (0.22) at −0.65 eV."]}, "run_times": {"this_property": ["Our DFT code, r²SCAN single point with density of states (13 atoms, 9×9×9 k-mesh, 16×16×16 k-mesh for the density of states): 71 s on 16 vCPUs (AMD EPYC)."]}}